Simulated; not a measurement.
{"formula": "BaSbF6", "space_group": "C2/m", "property": "a calculation that gave no result", "of": {"calculation": "magnetocrystalline anisotropy", "settings": {"functional": "r2SCAN", "self-consistent": false}}, "method": {"name": "magnetocrystalline anisotropy, for the crystal as relaxed in r²SCAN", "program": "dft"}, "notes": ["The remaining notes are on the crystal's structure and ground state.", "r²SCAN can choose the wrong magnetic order, or give one to a crystal that really has none."], "caution": "The crystal's structure or ground state is in some doubt; see the notes after the results.", "structure": {"cell": {"a": 11.282, "b": 6.553, "c": 6.517, "beta": 125.19}, "sites": [["Ba", "2a", 0, 0, 0], ["Sb", "2d", 0, 0.5, 0.5], ["F", "4i", 0.2805, 0, 0.2466], ["F", "8j", 0.0171, 0.2802, 0.2975]], "relaxed_in": "r²SCAN", "starting_structure": "a calculated one from the Alexandria database"}, "ground_state": {"method": "r²SCAN", "program": "dft", "energy_above_hull_meV_per_atom": 193, "magnetic_order": "antiferromagnetic"}, "notes_on_the_results": {"notes": ["The anisotropy is not settled, since second variation couldn't be solved, and self-consistent runs alone aren't made for an order of so low a symmetry. The finest k-mesh has 32 points, with a smearing of 0.05 eV.", "The remaining notes are on the crystal's structure and ground state.", "Where a spin is spread over several atoms, as here, the gap in r²SCAN was typically about half of HSE06's in our tests.", "By the formula's charges, its Sb has a partly filled s shell, so in the real crystal those ions may split into two valences, and have no moments. In our tests the lowest forms of BaBiO₃, SrBiO₃ and BiO₂ had two Bi sites and no moments."]}, "run_times": {"this_calculation": ["r²SCAN single point with force-theorem magnetic anisotropy, stopped by an error (16 atoms, 32 k-points, spin-polarised): 44 s on 16 vCPUs (AMD EPYC).", "r²SCAN single point (16 atoms, 32 k-points, spin-polarised): 18 s on 4 vCPUs (AMD EPYC).", "pymatgen, Ewald sums of magnetic dipoles: 1 s on 4 vCPUs (AMD EPYC).", "Together these used 13 vCPU-minutes."]}}